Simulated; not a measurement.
{"formula": "Y4PtPS2", "space_group": "P2/m", "property": "Bader charges", "method": {"name": "r²SCAN, with Bader's analysis of the density", "program": "our DFT code", "known_error": "In our tests on over 100 crystals, our DFT code's and VASP's mean charges of an element differed by 0.01 e in the median, and by about 0.3 e at most, in perchlorates, where our DFT code's match a calculation with all the electrons."}, "notes": ["A Bader charge is not an oxidation state: in a salt it's usually smaller, and in an alloy it also counts how the atoms share the space.", "Our own script averages the atoms' charges, and gives any maximum of the density on a bond between two like atoms of a non-metal or metalloid to those atoms.", "Electrons between the atoms, as in an electride, count as an atom's unless the density has a maximum there.", "The values leave out spin–orbit coupling."], "values": {"mean_charges_e": {"Y": 1.81, "Pt": -2.09, "P": -1.99, "S": -1.58}, "mean_basin_volumes_Å3": {"Y": 15.1, "Pt": 33.1, "P": 30.4, "S": 28.2}}, "structure": {"cell": {"a": 6.902, "b": 3.959, "c": 6.988, "beta": 109.07}, "sites": [["Y", "2m", 0.2536, 0, 0.7548], ["Y", "2n", 0.2487, 0.5, 0.2463], ["Pt", "1a", 0, 0, 0], ["P", "1e", 0.5, 0.5, 0], ["S", "1f", 0, 0.5, 0.5], ["S", "1g", 0.5, 0, 0.5]], "relaxed_in": "r²SCAN", "starting_structure": "a calculated one from the Alexandria database"}, "ground_state": {"method": "r²SCAN", "program": "our DFT code", "energy_above_hull_meV_per_atom": 86, "magnetic_order": "none"}, "run_times": {"this_property": ["Our DFT code, r²SCAN single point with Bader charges (8 atoms, 480 k-points): 9 s on 16 vCPUs (AMD EPYC)."]}}